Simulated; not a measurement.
{"formula": "Y4NiPt3", "space_group": "Pm", "property": "relaxed structure and formation energy", "method": {"name": "r²SCAN", "program": "our DFT code", "known_error": "On alloys and other crystals with few anions or none in our tests, it missed measured formation enthalpies by 0.05 eV per atom and volumes by 1.5% on average. Its competing phases and elements may have used any of our builds. Put on one zero, their energies agreed within 0.13 meV per atom in nine of ten, but about one magnetic run in fifty ended in another state."}, "notes": ["A learned potential took the relaxation's first steps, and DFT finished it. No distortion of lower symmetry was looked for, except any that an order of spins or orbitals brings, so the crystal may be unstable against one.", "The values with spin–orbit coupling rest on a further run, with no atom moved. All the others leave it out. In our tests on six compounds, our DFT code and VASP differed by 0.01 eV per atom on average in the coupling's effect on the formation energy.", "The hull is built from a list of measured and predicted phases of these elements, in the same method. Most of those were relaxed by a learned potential and then loosely by DFT, which in a few left the potential's cell as it was.", "In our tests the cohesive energies of 22 transition metals missed by 0.4 eV per atom on average, and a compound carries its elements' errors in proportion.", "The states at the Fermi level are averaged over about 0.1 eV.", "A label such as Y1 counts that element's sites, in the structure's order.", "The formation energy is relative to hcp Y (ferromagnetic in r²SCAN, unlike the real metal; the moments lower that metal by about 40 meV per Y atom), ferromagnetic fcc Ni and fcc Pt.", "Our list of phases has no other structure of this formula, so none was compared."], "structure": {"cell": {"a": 5.537, "b": 4.401, "c": 7.11, "beta": 90.64}, "sites": [["Y", "1a", 0, 0, 0], ["Y", "1a", 0.2256, 0, 0.5028], ["Y", "1b", 0.4981, 0.5, 0.8632], ["Y", "1b", 0.7221, 0.5, 0.3658], ["Ni", "1a", 0.7264, 0, 0.6456], ["Pt", "1a", 0.5169, 0, 0.1369], ["Pt", "1b", 0.2079, 0.5, 0.2284], ["Pt", "1b", 0.9933, 0.5, 0.7197]], "relaxed_in": "r²SCAN", "before_relaxation": {"source": "a calculated one from the Open Quantum Materials Database", "space_group": "Pm", "cell": {"a": 5.554, "b": 4.449, "c": 7.102, "beta": 90.56}, "sites": [["Y", "1a", 0, 0, 0], ["Y", "1a", 0.2204, 0, 0.5031], ["Y", "1b", 0.4988, 0.5, 0.8648], ["Y", "1b", 0.7179, 0.5, 0.3663], ["Ni", "1a", 0.7198, 0, 0.6456], ["Pt", "1a", 0.5158, 0, 0.1391], ["Pt", "1b", 0.2048, 0.5, 0.228], ["Pt", "1b", 0.9941, 0.5, 0.72]]}}, "values": {"formation_energy_eV_per_atom": -1.107, "energy_above_hull_meV_per_atom": 1, "cohesive_energy_eV_per_atom": 5.88, "band_gap_eV": 0.0, "states_at_fermi_level_per_eV_per_atom": 0.61, "unenhanced_sommerfeld_coefficient_mJ_per_K2_per_mol_of_atoms": 1.45, "density_g_per_cm3": 9.58, "volume_Å3_per_atom": 21.65, "magnetic_order": "none", "formation_energy_with_spin_orbit_eV_per_atom": -1.085, "band_gap_with_spin_orbit_eV": 0.0, "states_at_fermi_level_with_spin_orbit_per_eV_per_atom": 0.61, "dimensions_of_bonding": 3, "is_polar": true, "nearest_neighbours_Å": {"Ni–Pt": 2.7, "Y–Pt": 2.86}, "neighbours": {"Y1": "6 Pt at 2.86 to 3.01 Å, 1 Ni at 2.93 Å and 8 Y at 3.67 to 3.77 Å", "Y2 and Y3": "5 Pt at 2.94 to 3.08 Å, 2 Ni at 2.94 to 2.98 Å and 8 Y at 3.66 to 3.77 Å", "Y4": "5 Pt at 2.87 to 3.00 Å, 2 Ni at 2.97 Å and 8 Y at 3.66 to 3.77 Å", "Ni": "2 Pt at 2.70 Å and 7 Y at 2.93 to 2.98 Å", "Pt1 and Pt2": "7 Y at 2.86 to 3.08 Å and 2 Pt at 2.87 Å", "Pt3": "2 Ni at 2.70 Å and 7 Y at 2.92 to 2.99 Å"}, "lowest_mixture_of_other_formulas": [{"formula": "Y3NiPt2", "space_group": "P2_1/m", "share_of_atoms": 0.75, "formation_energy_eV_per_atom": -1.026, "structure_is_by_analogy": true}, {"formula": "YPt", "space_group": "Pnma", "share_of_atoms": 0.25, "formation_energy_eV_per_atom": -1.351, "structure_is_from": "the Materials Project"}], "energy_above_that_mixture_meV_per_atom": 1}, "notes_on_the_results": {"notes": ["The relaxed crystal is itself among the listed phases, one from OQMD.", "No lower state came from starting with parallel or opposed spins."]}, "run_times": {"relaxation_and_ground_state": ["The learned potential PET-OMat, first guess at the structure, which DFT may not use (8 atoms): 13 s on 4 vCPUs (AMD EPYC).", "Our DFT code, r²SCAN single point, 12 runs (8 atoms): from 19 s (180 k-points, light settings) to 40 s (180 k-points, spin-polarised, light settings) on 4 vCPUs, summing to 6.3 min.", "Our DFT code, r²SCAN single point (8 atoms, 480 k-points): 15 s on 16 vCPUs (AMD EPYC).", "Our DFT code, r²SCAN relaxation (8 atoms, 240 k-points, 5 steps): 14 s on 16 vCPUs (AMD EPYC).", "Our DFT code, r²SCAN single point with band energies (8 atoms, 240 k-points, bands at 366 k-points): 16 s on 16 vCPUs (AMD EPYC).", "Our DFT code, r²SCAN single point with density of states (8 atoms, 120 k-points, 960-point k-mesh for the density of states): 16 s on 16 vCPUs (AMD EPYC).", "Our DFT code, r²SCAN+SOC single point with density of states (8 atoms, 120 k-points, 960-point k-mesh for the density of states): 51 s on 16 vCPUs (AMD EPYC).", "Together these used 56 vCPU-minutes."]}}